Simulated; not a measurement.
{"formula": "C16H24Cl4N2Pd", "space_group": "C2", "property": "electric field gradients and quadrupole couplings", "method": {"name": "r²SCAN+rVV10", "program": "dft", "known_error": "In our tests on 74 crystals, 83 quadrupole couplings of various elements lay typically 10% from the measured ones, and within 25% four times in five, though small ones can be far off."}, "notes": ["The gradients are for atoms at rest. Vzz is the tensor's principal value of largest size. A coupling is the size of eQVzz/h, for the isotope's tabulated quadrupole moment Q (Stone, IAEA, INDC(NDS)-0833, 2021). A site's number counts its element's sites in the structure's order.", "Our tests had no ²H, and no ¹⁴N in a molecule. Where water or a CH₃, NH₃ or NH₄ group turns, a measured coupling is an average, and can be far smaller.", "The remaining notes are on the crystal's structure and ground state.", "In a crystal of molecules, the gap in r²SCAN+rVV10 was typically 35 to 45% narrower than by G₀W₀ in our tests."], "structure": {"cell": {"a": 10.789, "b": 7.122, "c": 13.007, "beta": 95.74}, "sites": [["N", "4c", 0.1476, -0.0008, 0.1232], ["H", "4c", -0.0015, 0.2049, 0.3379], ["H", "4c", 0.0233, 0.9527, 0.2316], ["H", "4c", 0.0452, 0.7896, 0.5963], ["H", "4c", 0.0887, 0.1066, 0.0964], ["H", "4c", 0.0851, 0.4517, 0.4593], ["H", "4c", 0.1305, 0.542, 0.7155], ["H", "4c", 0.1292, 0.8875, 0.0736], ["H", "4c", 0.1307, 0.652, 0.211], ["H", "4c", 0.1548, 0.7284, 0.3411], ["H", "4c", 0.1877, 0.9955, 0.5084], ["H", "4c", 0.2248, 0.2515, 0.7403], ["H", "4c", 0.2378, 0.042, 0.1166], ["Pd", "2a", 0, 0.4986, 0], ["C", "4c", 0.0986, 0.223, 0.3531], ["C", "4c", 0.1245, 0.953, 0.2325], ["C", "4c", 0.1453, 0.7705, 0.6099], ["C", "4c", 0.147, 0.3612, 0.4211], ["C", "4c", 0.1747, 0.7593, 0.2624], ["C", "4c", 0.1779, 0.1062, 0.3038], ["C", "4c", 0.1934, 0.6306, 0.6769], ["C", "4c", 0.2248, 0.8859, 0.5604], ["Cl", "4c", 0.0919, 0.2688, 0.9082], ["Cl", "4c", 0.1035, 0.7301, 0.918]], "relaxed_in": "r²SCAN+rVV10", "starting_structure": "a measured one from the Crystallography Open Database"}, "values": {"sites": {"N": {"Vzz_1e21_V_per_m2": 1.91, "asymmetry": 0.1, "isotope": "14N", "quadrupole_coupling_size_MHz": 0.946, "highest_NQR_line_MHz": 0.732}, "H1": {"Vzz_1e21_V_per_m2": 2.86, "asymmetry": 0.07, "isotope": "2H", "quadrupole_coupling_size_MHz": 0.198, "highest_NQR_line_MHz": 0.152}, "H2": {"Vzz_1e21_V_per_m2": 2.62, "asymmetry": 0.06, "isotope": "2H", "quadrupole_coupling_size_MHz": 0.181, "highest_NQR_line_MHz": 0.138}, "H3": {"Vzz_1e21_V_per_m2": 2.89, "asymmetry": 0.06, "isotope": "2H", "quadrupole_coupling_size_MHz": 0.2, "highest_NQR_line_MHz": 0.153}, "H4": {"Vzz_1e21_V_per_m2": 2.84, "asymmetry": 0.02, "isotope": "2H", "quadrupole_coupling_size_MHz": 0.197, "highest_NQR_line_MHz": 0.148}, "H5": {"Vzz_1e21_V_per_m2": 2.92, "asymmetry": 0.05, "isotope": "2H", "quadrupole_coupling_size_MHz": 0.202, "highest_NQR_line_MHz": 0.154}, "H6": {"Vzz_1e21_V_per_m2": 2.81, "asymmetry": 0.07, "isotope": "2H", "quadrupole_coupling_size_MHz": 0.194, "highest_NQR_line_MHz": 0.149}, "H7": {"Vzz_1e21_V_per_m2": 2.9, "asymmetry": 0.03, "isotope": "2H", "quadrupole_coupling_size_MHz": 0.2, "highest_NQR_line_MHz": 0.152}, "H8": {"Vzz_1e21_V_per_m2": 2.73, "asymmetry": 0.03, "isotope": "2H", "quadrupole_coupling_size_MHz": 0.189, "highest_NQR_line_MHz": 0.143}, "H9": {"Vzz_1e21_V_per_m2": 2.83, "asymmetry": 0.04, "isotope": "2H", "quadrupole_coupling_size_MHz": 0.196, "highest_NQR_line_MHz": 0.149}, "H10": {"Vzz_1e21_V_per_m2": 2.85, "asymmetry": 0.06, "isotope": "2H", "quadrupole_coupling_size_MHz": 0.197, "highest_NQR_line_MHz": 0.151}, "H11": {"Vzz_1e21_V_per_m2": 2.8, "asymmetry": 0.04, "isotope": "2H", "quadrupole_coupling_size_MHz": 0.194, "highest_NQR_line_MHz": 0.147}, "H12": {"Vzz_1e21_V_per_m2": 2.84, "asymmetry": 0.05, "isotope": "2H", "quadrupole_coupling_size_MHz": 0.196, "highest_NQR_line_MHz": 0.149}, "Pd": {"Vzz_1e21_V_per_m2": null}, "C1": {"Vzz_1e21_V_per_m2": 2.91, "asymmetry": 0.2}, "C2": {"Vzz_1e21_V_per_m2": 3.76, "asymmetry": 0.3}, "C3": {"Vzz_1e21_V_per_m2": 2.86, "asymmetry": 0.22}, "C4": {"Vzz_1e21_V_per_m2": 2.89, "asymmetry": 0.18}, "C5": {"Vzz_1e21_V_per_m2": 1.07, "asymmetry": 0.22}, "C6": {"Vzz_1e21_V_per_m2": 2.45, "asymmetry": 0.49}, "C7": {"Vzz_1e21_V_per_m2": 2.99, "asymmetry": 0.07}, "C8": {"Vzz_1e21_V_per_m2": 3.14, "asymmetry": 0.06}, "Cl1": {"Vzz_1e21_V_per_m2": 17.6, "asymmetry": 0.12, "Vzz_axis": "towards a neighbouring Pd", "isotope": "35Cl", "quadrupole_coupling_size_MHz": 34.8, "highest_NQR_line_MHz": 17.5}, "Cl2": {"Vzz_1e21_V_per_m2": 16.9, "asymmetry": 0.02, "Vzz_axis": "towards a neighbouring Pd", "isotope": "35Cl", "quadrupole_coupling_size_MHz": 33.4, "highest_NQR_line_MHz": 16.7}}}, "ground_state": {"method": "r²SCAN+rVV10", "program": "dft", "energy_above_hull_meV_per_atom": 103, "magnetic_order": "none"}, "notes_on_the_results": {"notes": ["In 10²¹ V/m², Vzz comes out as −17.9 (asymmetry 0.01) at Pd. That isn't given as a value, since it's what is left of large parts that cancel, on which our codes have disagreed.", "By Löwdin's projections, Cl1's p orbital along the axis of Vzz holds 1.65 electrons, and the two across it 1.94 each on average; Cl2's p orbital along the axis of Vzz holds 1.66 electrons, and the two across it 1.93 each on average. These counts move charge from anions to cations, so they compare only between sites with like neighbours, and to about 0.03 electron. In our tests such counts followed large changes of a gradient, but not always those of about 10%.", "The remaining notes are on the crystal's structure and ground state.", "Its volume ends 7% smaller than in the measured structure from which it began. The calculation leaves out thermal and zero-point expansion."]}, "run_times": {"this_property": ["r²SCAN+rVV10 single point with electric field gradients (47 atoms, 96 k-points): 24 s on 16 vCPUs (AMD EPYC).", "r²SCAN+rVV10 single point (47 atoms, 96 k-points): 32 s on 16 vCPUs (AMD EPYC).", "Together these used 15 vCPU-minutes."]}}